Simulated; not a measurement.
{"formula": "MnFe2Ti3(PO4)6", "space_group": "P1", "property": "orbital make-up of the electronic states", "method": {"name": "r²SCAN+U (U = 1.7 eV on Mn, 2.5 eV on Fe and 1.4 eV on Ti), with Löwdin's projections of the states", "program": "our DFT code", "known_error": "In our tests on eleven compounds of Cr to Ni, VASP's U, which acts on other orbitals than our DFT code's, gave the d states 1 to 9 points more of the valence edge, in one made the lowest empty state another band's, and moved the d states' centre up by up to 0.4 eV and the anion's p down by up to 0.6 in the five where those were compared, while another choice of orbitals often changes a share by 10 to 60% of itself."}, "notes": ["Our DFT code projects the states on free atoms' orbitals, made orthogonal by Löwdin's method, and our own script averages over energy, so counts and shares are approximate.", "A shell's centre is the mean energy of the middle 80% of its filled states, over all its element's atoms, and its marks are the means around their 10% and 90% points. Its count includes its share of the bonds, so a formally empty shell has one too.", "What a shell has below the lowest energy that is counted, as in the 2s bands of N, O and F, is left out, so its count can be short.", "Energies are from the valence-band top, and states are counted down to −12 eV. A shell may have gaps between its marks, so its centre is a mean and needn't be a level. Weight in a distant band can pull a mark far out, and the centre too.", "The U lowers the filled states of the shell that it acts on and raises the empty ones, so these figures depend on its size.", "The shares of the highest filled and the lowest empty state are means over any states that are degenerate with them. Those within 0.3 eV can differ, since a flatter band nearby can outweigh that state.", "The rest of the states lies in shells that aren't named, such as most elements' outer s, or in no orbital, as between the atoms. Most metals' empty p shells aren't projected on, so their neighbours' counts and shares take in part of that weight.", "The remaining notes are on the crystal's structure and ground state.", "In our tests on oxides, the gap in r²SCAN with a U missed measured ones by 0.5 eV on average, and was about as often too wide as too narrow.", "r²SCAN+U can choose the wrong magnetic order, or give one to a crystal that really has none.", "With a U, an order of the d orbitals can distort a crystal far more than it really does."], "caution": "The crystal's structure or ground state is in some doubt; see the notes after the results.", "values": {"filled_shells": {"Mn 3d": {"electrons_per_atom": 5.2, "centre_eV": -1.76, "lower_mark_eV": -5.3, "upper_mark_eV": -0.1}, "Fe 3d": {"electrons_per_atom": 6.1, "centre_eV": -4.21, "lower_mark_eV": -6.8, "upper_mark_eV": -1.2}, "Ti 3d": {"electrons_per_atom": 1.9, "centre_eV": -5.95, "lower_mark_eV": -9.2, "upper_mark_eV": -3.1}, "P 3p": {"electrons_per_atom": 1.0, "centre_eV": -7.13, "lower_mark_eV": -8.4, "upper_mark_eV": -4.2}, "O 2p": {"electrons_per_atom": 5.0, "centre_eV": -4.91, "lower_mark_eV": -8.5, "upper_mark_eV": -2.5}}, "shares_within_0.3_eV_of_the_valence_band_top_percent": {"Mn 3d": 65, "O 2p": 27, "P 3p": 1, "Ti 3d": 1, "the rest": 6}, "shares_within_0.3_eV_of_the_conduction_band_bottom_percent": {"Ti 3d": 82, "O 2p": 12, "P 3p": 2, "Fe 3d": 1, "the rest": 4}, "shares_of_the_highest_filled_state_percent": {"Mn 3d": 64, "O 2p": 28, "P 3p": 1, "Ti 3d": 1, "the rest": 6}, "shares_of_the_lowest_empty_state_percent": {"Ti 3d": 85, "O 2p": 8, "P 3p": 1, "Fe 3d": 1, "the rest": 5}}, "structure": {"cell": {"a": 8.443, "b": 8.518, "c": 8.519, "alpha": 60.83, "beta": 61.1, "gamma": 61.12}, "sites": [["Mn", "1a", 0, 0, 0], ["Fe", "1a", 0.1384, 0.1439, 0.1405], ["Fe", "1a", 0.6404, 0.6451, 0.6419], ["Ti", "1a", 0.2844, 0.289, 0.2864], ["Ti", "1a", 0.4973, 0.4993, 0.4972], ["Ti", "1a", 0.7876, 0.7932, 0.7908], ["P", "1a", 0.0966, 0.6831, 0.4006], ["P", "1a", 0.1943, 0.599, 0.8956], ["P", "1a", 0.3988, 0.1008, 0.6829], ["P", "1a", 0.5935, 0.8995, 0.1921], ["P", "1a", 0.6822, 0.4027, 0.0994], ["P", "1a", 0.8958, 0.195, 0.5958], ["O", "1a", 0.025, 0.6533, 0.8319], ["O", "1a", 0.0574, 0.2008, 0.4011], ["O", "1a", 0.1035, 0.8714, 0.2445], ["O", "1a", 0.1401, 0.5227, 0.334], ["O", "1a", 0.1754, 0.7481, 0.9524], ["O", "1a", 0.1972, 0.4049, 0.0576], ["O", "1a", 0.2433, 0.1036, 0.8718], ["O", "1a", 0.2477, 0.6152, 0.4907], ["O", "1a", 0.3337, 0.1437, 0.5209], ["O", "1a", 0.3907, 0.5661, 0.7348], ["O", "1a", 0.3976, 0.0605, 0.1962], ["O", "1a", 0.4862, 0.2529, 0.617], ["O", "1a", 0.5224, 0.3344, 0.1408], ["O", "1a", 0.5569, 0.9038, 0.7017], ["O", "1a", 0.5609, 0.7373, 0.3855], ["O", "1a", 0.6137, 0.489, 0.2516], ["O", "1a", 0.6483, 0.8374, 0.0233], ["O", "1a", 0.699, 0.5615, 0.9033], ["O", "1a", 0.7359, 0.3904, 0.5604], ["O", "1a", 0.7436, 0.9576, 0.1726], ["O", "1a", 0.8327, 0.0269, 0.6479], ["O", "1a", 0.8733, 0.2483, 0.1042], ["O", "1a", 0.8975, 0.7007, 0.5571], ["O", "1a", 0.9532, 0.173, 0.7465]], "relaxed_in": "r²SCAN+U (U = 1.7 eV on Mn, 2.5 eV on Fe and 1.4 eV on Ti)", "starting_structure": "a calculated one from the Materials Project"}, "ground_state": {"method": "r²SCAN+U", "program": "our DFT code", "energy_above_hull_meV_per_atom": 26, "magnetic_order": "antiferromagnetic"}, "notes_on_the_results": {"notes": ["The remaining notes are on the crystal's structure and ground state.", "The crystal's structure is within 0.1 Å of space group R3.", "The crystal's relaxation began in space group R3 with 36 atoms in the primitive cell, and didn't keep that symmetry.", "The electrons with a U may settle in several states, and this is the lowest that a search found in this cell."]}, "run_times": {"this_property": ["Our DFT code, r²SCAN+U single point with density of states (72 atoms, 48 k-points, 256-point k-mesh for the density of states, spin-polarised): 57 min on 16 vCPUs (AMD EPYC)."]}}